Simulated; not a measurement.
{"material": "TaPd₃ on GaAs(110)", "family": "metallic compounds on III–V and II–VI semiconductors", "design": {"semiconductor": "GaAs", "face": "(110)", "contact": "TaPd3"}, "name": "TaPd₃ on GaAs(110)", "semiconductor": "GaAs", "semiconductor_face": "(110)", "contact": "TaPd3", "contact_structure": "relaxed from COD 1523443", "contact_space_group": "I4/mmm", "spin": "none, so any magnetic order is left out", "terminating_element": null, "segregated_element": null, "method": "Periodic cells of alternating semiconductor and contact, each with two interfaces and its own orientation of the contact, which takes the strain. The learned potential PET-MAD chose each cell's endings and arrangement. Our DFT code then relaxed all but the semiconductor's middle in r²SCAN (PAW, 480 eV). A barrier joins r²SCAN's Fermi level to the bulk's HSE06 band edges through the electrostatic potential in that middle, with spin–orbit coupling in the valence edge. It and the interface energy are means of the cell's two interfaces. The interface energy is against the bulk semiconductor and the strained contact, whose strain energy is the learned potential's, at the chemical potentials given, which are in the middle of any range that is left free, and against the pure element for any added atoms. That with no reservoir has each cell at the potentials that favour it least, of those that the two crystals allow. A relaxation has settled once its forces are under 0.12 eV/Å and the next step promises under 0.03 eV, or once they are under 0.35 eV/Å and two steps have gained under 0.03 eV.", "check_against_measurements": {"summary": "This method failed its comparison with measurements on such contacts. Against 47 published barriers of cleanly laid contacts on III–V crystals, nearly all pure metals and two on an antimony-covered face, it was 0.30 eV off (root mean square), and 0.19 eV too low on average. The difference between two contacts on one crystal was 0.22 eV off, which is worse than the 0.17 eV of predicting none, though the difference between two semiconductors under one metal did beat that. These compounds, the ordered alloys and interface energies are unchecked. So these values are this method's, and aren't known to be a real contact's.", "properties": {}}, "notes": ["arsenic's chemical potential is against its layers as r²SCAN relaxed them, which lie much further apart than in grey arsenic", "every interface is clean and at 0 K; the search lets the outer 3 to 4 Å of each crystal mix, which for a reactive metal can take up most or all of the contact, as that may be only 11 Å thick", "the search is short and can miss the lowest arrangement, and the barriers have no image lowering or band bending", "the k-mesh is shifted to leave out the zone's centre, so states at a band's very edge aren't sampled; a negative barrier means that the Fermi level lies in the band, and its size is rough", "VASP supplied the band edges' small steps from the k-mesh to the true extrema, and the spin–orbit shift"], "caution": "Some of these results are doubtful; see the notes after them.", "electron_barrier_eV": 0.54, "hole_barrier_eV": 0.69, "hse06_band_gap_eV": 1.23, "interface_energy_J_per_m2": 0.66, "interface_energy_with_no_reservoir_J_per_m2": 1.06, "values_are": "means over the cells", "cells_without_a_result": 0, "barrier_standard_error_eV": 0.07, "barrier_standard_error_is": "from the 0.14 eV by which such a contact's cells usually scatter", "chemical_potentials_against_the_elements_eV": {"Ga": -0.45, "As": -0.45, "Ta": -0.98, "Pd": -0.33}, "cells": [{"contact_face": "(110)", "contact_strains_percent": [3.0, 0.1], "area_angstrom2": 45.5, "formula": "As28Ga28Pd33Ta8", "electron_barrier_eV": 0.64, "hole_barrier_eV": 0.59, "interface_energy_J_per_m2": 0.59, "k_mesh": [6, 4, 1], "largest_force_eV_per_angstrom": 0.119, "relaxation_settled": true, "thickest_mixed_layer_angstrom": 1.7, "contact_atoms": 41, "contact_atoms_over_3.6_angstrom_from_the_semiconductors": 21, "structure_from_the_learned_potential": {"lattice_angstrom": [[0.0, 5.671, 0.0], [-8.019, 0.0, 0.0], [-2.008, 1.391, 41.417]], "species": ["Pd", "Ta", "Pd", "Ta", "Pd", "Pd", "Pd", "Pd", "Ga", "Ga", "Pd", "Pd", "As", "As", "Pd", "Pd", "As", "As", "Ga", "Ga", "As", "As", "Ga", "Ga", "Ga", "Ga", "As", "As", "Ga", "As", "Ga", "As", "Ga", "As", "Ga", "As", "Ga", "As", "Ga", "As", "Ga", "As", "Ga", "As", "Ga", "As", "Ga", "As", "Ga", "As", "Ga", "As", "Ga", "As", "Ga", "As", "As", "As", "Ga", "Ga", "Ga", "Ga", "As", "As", "As", "As", "Ga", "Pd", "Ga", "Pd", "Pd", "Pd", "Pd", "Ta", "Pd", "Pd", "Ta", "Pd", "Pd", "Pd", "Pd", "Pd", "Pd", "Ta", "Ta", "Pd", "Pd", "Pd", "Pd", "Pd", "Pd", "Ta", "Ta", "Pd", "Pd", "Pd", "Pd"], "cartesian_positions_angstrom": [[-8.019, 3.193, -18.074], [-8.022, 0.338, -17.972], [-4.006, 0.378, -17.96], [-4.008, 3.157, -17.955], [-6.014, 4.576, -16.648], [-1.998, 4.58, -16.635], [-1.922, 1.779, -16.623], [-6.098, 1.771, -16.623], [-8.008, 3.48, -15.465], [-4.025, 5.573, -15.381], [-4.011, 2.874, -15.153], [-8.025, 0.416, -15.08], [-2.067, 1.54, -14.12], [-5.943, 1.503, -14.117], [-5.923, 4.64, -13.888], [-2.167, 4.706, -13.876], [-8.02, 4.367, -12.171], [-4.009, 4.317, -12.082], [-6.051, 2.842, -11.949], [-1.964, 2.854, -11.948], [-1.986, 1.396, -10.003], [-6.021, 1.396, -10.0], [-8.013, 5.636, -10.063], [-4.003, 5.685, -10.05], [-2.001, 2.841, -8.008], [-6.014, 2.844, -8.006], [-4.007, 4.259, -8.037], [-8.017, 4.254, -8.03], [-4.01, 0.0, -6.015], [-6.015, 1.418, -6.015], [0.0, 0.0, -6.015], [-2.005, 1.418, -6.015], [-2.005, 2.835, -4.01], [-4.01, 4.253, -4.01], [-6.015, 2.835, -4.01], [0.0, 4.253, -4.01], [0.0, 0.0, -2.005], [-2.005, 1.418, -2.005], [-4.01, 0.0, -2.005], [-6.015, 1.418, -2.005], [-6.015, 2.835, 0.0], [0.0, 4.253, 0.0], [-2.005, 2.835, 0.0], [-4.01, 4.253, 0.0], [-4.01, 0.0, 2.005], [-6.015, 1.418, 2.005], [0.0, 0.0, 2.005], [-2.005, 1.418, 2.005], [-2.005, 2.835, 4.01], [-4.01, 4.253, 4.01], [-6.015, 2.835, 4.01], [0.0, 4.253, 4.01], [0.0, 0.0, 6.015], [-2.005, 1.418, 6.015], [-4.01, 0.0, 6.015], [-6.015, 1.418, 6.015], [-3.996, 4.22, 7.981], [-0.018, 4.222, 7.983], [-6.018, 2.868, 8.009], [-2.006, 2.793, 8.063], [-4.024, 5.697, 9.89], [-8.006, 5.698, 9.892], [-6.014, 1.466, 10.034], [-2.006, 1.394, 10.16], [-7.397, 4.587, 12.022], [-4.63, 4.59, 12.022], [-6.014, 1.889, 12.513], [-2.003, 4.612, 12.588], [-2.003, 1.826, 12.696], [-4.03, 3.124, 13.84], [-8.001, 3.125, 13.842], [-7.971, 0.391, 13.856], [-4.057, 0.391, 13.858], [-2.005, 4.609, 15.227], [-6.015, 4.59, 15.253], [-2.005, 1.753, 15.283], [-6.016, 1.749, 15.323], [-3.998, 0.332, 16.609], [-8.031, 3.174, 16.6], [-4.002, 3.172, 16.6], [-8.036, 0.33, 16.609], [-2.007, 4.581, 17.974], [-6.016, 1.75, 17.988], [-6.016, 4.583, 17.921], [-2.007, 1.75, 17.964], [-4.012, 3.165, 19.337], [-8.016, 0.329, 19.336], [-4.019, 0.328, 19.338], [-8.022, 3.164, 19.338], [-2.007, 1.742, 20.712], [-6.017, 4.575, 20.702], [-6.017, 1.749, 20.74], [-2.006, 4.589, 20.695], [-4.032, 0.326, 22.064], [-8.015, 3.156, 22.069], [-4.02, 3.156, 22.069], [-8.004, 0.327, 22.06]]}, "structure_relaxed_in_r2scan": {"lattice_angstrom": [[0.0, 5.671, 0.0], [-8.019, 0.0, 0.0], [-2.003, 1.452, 41.351]], "species": ["Pd", "Ta", "Pd", "Ta", "Pd", "Pd", "Pd", "Pd", "Ga", "Ga", "Pd", "Pd", "As", "As", "Pd", "Pd", "As", "As", "Ga", "Ga", "As", "As", "Ga", "Ga", "Ga", "Ga", "As", "As", "Ga", "As", "Ga", "As", "Ga", "As", "Ga", "As", "Ga", "As", "Ga", "As", "Ga", "As", "Ga", "As", "Ga", "As", "Ga", "As", "Ga", "As", "Ga", "As", "Ga", "As", "Ga", "As", "As", "As", "Ga", "Ga", "Ga", "Ga", "As", "As", "As", "As", "Ga", "Pd", "Ga", "Pd", "Pd", "Pd", "Pd", "Ta", "Pd", "Pd", "Ta", "Pd", "Pd", "Pd", "Pd", "Pd", "Pd", "Ta", "Ta", "Pd", "Pd", "Pd", "Pd", "Pd", "Pd", "Ta", "Ta", "Pd", "Pd", "Pd", "Pd"], "cartesian_positions_angstrom": [[-8.021, 3.144, -18.078], [-8.022, 0.253, -17.93], [-4.009, 0.316, -17.991], [-4.009, 3.089, -17.919], [-6.029, 4.512, -16.598], [-1.994, 4.518, -16.59], [-1.9, 1.699, -16.578], [-6.119, 1.696, -16.577], [-8.015, 3.308, -15.507], [-4.026, 5.67, -15.513], [-4.008, 2.819, -15.156], [-8.019, 0.235, -15.015], [-2.017, 1.561, -14.094], [-5.977, 1.544, -14.092], [-5.637, 4.765, -13.816], [-2.419, 4.793, -13.822], [-8.018, 4.463, -12.246], [-4.012, 4.242, -11.97], [-6.141, 2.862, -11.978], [-1.88, 2.871, -11.978], [-1.976, 1.426, -10.013], [-6.039, 1.426, -10.011], [-8.016, 5.628, -10.082], [-4.007, 5.72, -10.032], [-2.001, 2.854, -8.011], [-6.016, 2.855, -8.011], [-4.008, 4.274, -8.028], [-8.019, 4.265, -8.025], [-4.01, 0.0, -6.015], [-6.015, 1.418, -6.015], [0.0, 0.0, -6.015], [-2.005, 1.418, -6.015], [-2.005, 2.835, -4.01], [-4.01, 4.253, -4.01], [-6.015, 2.835, -4.01], [0.0, 4.253, -4.01], [0.0, 0.0, -2.005], [-2.005, 1.418, -2.005], [-4.01, 0.0, -2.005], [-6.015, 1.418, -2.005], [-6.015, 2.835, 0.0], [0.0, 4.253, 0.0], [-2.005, 2.835, 0.0], [-4.01, 4.253, 0.0], [-4.01, 0.0, 2.005], [-6.015, 1.418, 2.005], [0.0, 0.0, 2.005], [-2.005, 1.418, 2.005], [-2.005, 2.835, 4.01], [-4.01, 4.253, 4.01], [-6.015, 2.835, 4.01], [0.0, 4.253, 4.01], [0.0, 0.0, 6.015], [-2.005, 1.418, 6.015], [-4.01, 0.0, 6.015], [-6.015, 1.418, 6.015], [-3.984, 4.231, 7.993], [-0.025, 4.232, 7.993], [-6.014, 2.889, 8.001], [-2.004, 2.775, 8.084], [-4.054, 5.72, 9.908], [-7.972, 5.72, 9.908], [-6.013, 1.51, 10.024], [-2.003, 1.381, 10.168], [-7.325, 4.582, 12.034], [-4.7, 4.58, 12.034], [-6.012, 1.909, 12.518], [-2.002, 4.624, 12.597], [-2.003, 1.826, 12.706], [-4.001, 3.117, 13.833], [-8.023, 3.117, 13.832], [-7.995, 0.373, 13.851], [-4.03, 0.373, 13.85], [-2.003, 4.592, 15.236], [-6.012, 4.58, 15.248], [-2.003, 1.729, 15.297], [-6.013, 1.738, 15.279], [-4.009, 0.323, 16.596], [-8.017, 3.164, 16.583], [-4.009, 3.164, 16.583], [-8.017, 0.324, 16.595], [-2.003, 4.566, 17.943], [-6.012, 1.742, 17.953], [-6.013, 4.576, 17.922], [-2.003, 1.736, 17.955], [-4.007, 3.157, 19.312], [-8.021, 0.322, 19.308], [-4.004, 0.322, 19.309], [-8.019, 3.156, 19.312], [-2.003, 1.738, 20.695], [-6.013, 4.574, 20.675], [-6.013, 1.752, 20.676], [-2.003, 4.579, 20.656], [-4.028, 0.32, 22.034], [-8.015, 3.152, 22.047], [-4.01, 3.152, 22.046], [-7.999, 0.32, 22.032]]}}, {"contact_face": "(100)", "contact_strains_percent": [0.1, -2.9], "area_angstrom2": 90.9, "formula": "As52Ga52Pd66Ta19", "electron_barrier_eV": 0.55, "hole_barrier_eV": 0.67, "interface_energy_J_per_m2": 0.74, "rough_electron_barriers_at_the_semiconductors_upper_and_lower_faces_from_the_field_in_its_middle_eV": [0.6, 0.5], "k_mesh": [4, 2, 1], "largest_force_eV_per_angstrom": 0.077, "relaxation_settled": true, "thickest_mixed_layer_angstrom": 2.3, "contact_atoms": 85, "contact_atoms_over_3.6_angstrom_from_the_semiconductors": 49, "structure_from_the_learned_potential": {"lattice_angstrom": [[8.019, 0.0, 0.0], [0.0, 11.341, 0.0], [-0.788, -2.024, 40.068]], "species": ["Pd", "Pd", "Ta", "Ta", "Pd", "Pd", "Pd", "Pd", "Pd", "Pd", "Pd", "Ta", "Ta", "Pd", "Ta", "Pd", "Ga", "Pd", "Pd", "Pd", "Pd", "Pd", "Pd", "Ga", "Ga", "As", "As", "As", "As", "Ga", "Pd", "Pd", "Pd", "As", "As", "Ga", "Ga", "As", "As", "Ga", "Ga", "Ga", "Ga", "Ga", "Ga", "As", "As", "As", "As", "Ga", "As", "Ga", "As", "Ga", "As", "Ga", "As", "Ga", "As", "Ga", "As", "Ga", "As", "Ga", "As", "Ga", "As", "Ga", "As", "Ga", "As", "Ga", "As", "Ga", "As", "Ga", "As", "Ga", "As", "Ga", "As", "Ga", "As", "Ga", "As", "Ga", "As", "Ga", "As", "Ga", "As", "Ga", "As", "Ga", "As", "Ga", "As", "Ga", "As", "Ga", "As", "Ga", "As", "Ga", "As", "As", "As", "As", "As", "Ga", "Ga", "Ga", "Ga", "Ga", "Ga", "As", "Ga", "As", "Ga", "As", "As", "Ga", "As", "As", "Ga", "Pd", "Ga", "As", "As", "Pd", "Pd", "Pd", "Pd", "Ga", "Pd", "Pd", "Ta", "Pd", "Pd", "Ta", "Pd", "Ta", "Ta", "Pd", "Pd", "Pd", "Pd", "Pd", "Pd", "Pd", "Ta", "Pd", "Pd", "Pd", "Pd", "Pd", "Ta", "Ta", "Ta", "Pd", "Pd", "Pd", "Pd", "Pd", "Pd", "Pd", "Pd", "Pd", "Ta", "Ta", "Ta", "Pd", "Pd", "Pd", "Pd", "Pd", "Pd", "Pd", "Pd", "Pd", "Ta", "Ta", "Ta", "Pd", "Pd", "Pd", "Pd", "Pd", "Pd"], "cartesian_positions_angstrom": [[0.114, 7.237, -16.124], [3.945, 7.238, -16.128], [2.029, 5.364, -16.042], [2.029, 9.136, -16.023], [6.039, 9.101, -15.995], [6.038, 5.412, -16.002], [4.007, 3.492, -15.926], [0.048, 3.491, -15.924], [3.978, 11.01, -15.926], [0.079, 11.011, -15.926], [6.038, 1.581, -15.889], [2.028, 1.577, -15.853], [6.039, 10.925, -14.045], [3.938, 8.868, -14.062], [6.037, 3.633, -14.036], [0.116, 8.871, -14.06], [6.046, 7.244, -14.004], [3.984, 5.622, -14.009], [0.086, 5.615, -14.01], [2.03, 3.577, -13.916], [7.998, 1.569, -13.876], [4.079, 1.572, -13.877], [2.031, 10.914, -13.782], [2.029, 7.287, -13.59], [2.029, 1.67, -12.314], [4.134, 10.602, -12.284], [7.946, 10.606, -12.284], [7.996, 3.88, -12.178], [4.077, 3.882, -12.183], [6.038, 1.72, -12.139], [6.037, 8.88, -12.08], [6.05, 5.588, -11.972], [2.037, 5.451, -11.77], [1.965, 7.521, -10.362], [5.985, 7.36, -10.142], [0.029, 5.927, -10.062], [3.942, 5.938, -10.05], [2.017, 1.374, -9.906], [6.026, 1.314, -9.789], [3.993, 11.303, -9.873], [0.039, 11.303, -9.872], [2.015, 8.377, -8.046], [6.024, 8.49, -7.976], [2.006, 2.942, -7.997], [6.016, 2.969, -7.974], [0.01, 4.362, -8.103], [3.999, 4.362, -8.101], [3.992, 9.829, -7.974], [0.036, 9.828, -7.974], [0.0, 0.0, -6.015], [6.015, 7.088, -6.015], [0.0, 5.671, -6.015], [6.015, 1.418, -6.015], [4.01, 0.0, -6.015], [2.005, 7.088, -6.015], [4.01, 5.671, -6.015], [2.005, 1.418, -6.015], [2.005, 2.835, -4.01], [0.0, 9.924, -4.01], [2.005, 8.506, -4.01], [0.0, 4.253, -4.01], [6.015, 2.835, -4.01], [4.01, 9.924, -4.01], [6.015, 8.506, -4.01], [4.01, 4.253, -4.01], [4.01, 5.671, -2.005], [2.005, 1.418, -2.005], [4.01, 11.341, -2.005], [2.005, 7.088, -2.005], [8.019, 5.671, -2.005], [6.015, 1.418, -2.005], [8.019, 11.341, -2.005], [6.015, 7.088, -2.005], [6.015, 8.506, 0.0], [4.01, 4.253, 0.0], [6.015, 2.835, 0.0], [4.01, 9.924, 0.0], [2.005, 8.506, 0.0], [0.0, 4.253, 0.0], [2.005, 2.835, 0.0], [0.0, 9.924, 0.0], [0.0, 0.0, 2.005], [6.015, 7.088, 2.005], [0.0, 5.671, 2.005], [6.015, 1.418, 2.005], [4.01, 0.0, 2.005], [2.005, 7.088, 2.005], [4.01, 5.671, 2.005], [2.005, 1.418, 2.005], [2.005, 2.835, 4.01], [0.0, 9.924, 4.01], [2.005, 8.506, 4.01], [0.0, 4.253, 4.01], [6.015, 2.835, 4.01], [4.01, 9.924, 4.01], [6.015, 8.506, 4.01], [4.01, 4.253, 4.01], [4.01, 5.671, 6.015], [2.005, 1.418, 6.015], [4.01, 0.0, 6.015], [2.005, 7.088, 6.015], [0.0, 5.671, 6.015], [6.015, 1.418, 6.015], [0.0, 0.0, 6.015], [6.015, 7.088, 6.015], [4.006, 9.881, 7.96], [8.0, 9.946, 8.03], [4.035, 4.246, 8.056], [0.017, 4.235, 8.074], [6.01, 8.531, 7.95], [1.957, 8.528, 7.992], [2.045, 2.854, 8.027], [6.05, 2.804, 8.062], [4.203, 11.326, 9.886], [8.004, 11.443, 9.981], [5.893, 7.065, 9.889], [3.841, 5.698, 10.028], [2.125, 1.318, 9.975], [7.888, 5.675, 10.065], [1.865, 7.111, 9.983], [6.01, 1.561, 10.161], [6.312, 8.314, 11.886], [4.17, 9.894, 11.943], [0.091, 9.982, 12.064], [2.285, 8.337, 12.042], [7.347, 1.37, 12.241], [2.585, 1.686, 12.322], [3.479, 5.111, 12.459], [7.323, 5.106, 12.48], [3.493, 11.189, 13.966], [7.179, 7.169, 14.015], [1.293, 5.15, 14.028], [3.447, 3.173, 14.053], [5.459, 1.473, 14.06], [3.283, 7.13, 14.058], [7.205, 3.294, 14.16], [5.336, 5.255, 14.183], [1.277, 9.117, 14.168], [7.141, 10.855, 14.192], [5.18, 9.043, 14.231], [1.159, 1.404, 14.269], [1.266, 7.118, 16.029], [1.248, 3.336, 16.078], [3.202, 5.194, 16.09], [5.24, 7.091, 16.098], [3.232, 9.034, 16.091], [7.349, 5.252, 16.11], [5.266, 3.36, 16.143], [7.265, 8.969, 16.131], [5.237, 10.915, 16.172], [1.239, 10.9, 16.153], [3.195, 1.449, 16.183], [7.256, 1.44, 16.204], [3.247, 10.887, 18.132], [3.259, 3.332, 18.13], [3.275, 7.121, 18.092], [5.245, 1.438, 18.168], [5.255, 5.201, 18.092], [5.251, 9.035, 18.1], [1.238, 1.448, 18.138], [1.257, 5.24, 18.117], [1.244, 8.978, 18.103], [7.252, 10.878, 18.133], [7.256, 3.349, 18.127], [7.228, 7.113, 18.115], [7.279, 1.419, 20.118], [7.262, 5.23, 20.093], [7.278, 9.018, 20.114], [1.242, 3.324, 20.093], [1.242, 7.134, 20.083], [1.239, 10.885, 20.109], [5.254, 3.314, 20.099], [5.25, 7.139, 20.087], [5.252, 10.886, 20.136], [3.219, 1.418, 20.123], [3.245, 5.233, 20.088], [3.222, 9.019, 20.11], [3.26, 3.304, 22.061], [3.263, 7.144, 22.065], [3.277, 10.89, 22.152], [5.251, 5.234, 22.019], [5.25, 8.997, 22.151], [5.25, 1.442, 22.144], [1.243, 5.229, 22.008], [1.241, 9.032, 22.127], [1.241, 1.405, 22.146], [7.241, 3.303, 22.063], [7.238, 7.144, 22.069], [7.223, 10.892, 22.152]]}, "structure_relaxed_in_r2scan": {"lattice_angstrom": [[8.019, 0.0, 0.0], [0.0, 11.341, 0.0], [-0.782, -2.016, 40.062]], "species": ["Pd", "Pd", "Ta", "Ta", "Pd", "Pd", "Pd", "Pd", "Pd", "Pd", "Pd", "Ta", "Ta", "Pd", "Ta", "Pd", "Ga", "Pd", "Pd", "Pd", "Pd", "Pd", "Pd", "Ga", "Ga", "As", "As", "As", "As", "Ga", "Pd", "Pd", "Pd", "As", "As", "Ga", "Ga", "As", "As", "Ga", "Ga", "Ga", "Ga", "Ga", "Ga", "As", "As", "As", "As", "Ga", "As", "Ga", "As", "Ga", "As", "Ga", "As", "Ga", "As", "Ga", "As", "Ga", "As", "Ga", "As", "Ga", "As", "Ga", "As", "Ga", "As", "Ga", "As", "Ga", "As", "Ga", "As", "Ga", "As", "Ga", "As", "Ga", "As", "Ga", "As", "Ga", "As", "Ga", "As", "Ga", "As", "Ga", "As", "Ga", "As", "Ga", "As", "Ga", "As", "Ga", "As", "Ga", "As", "Ga", "As", "As", "As", "As", "As", "Ga", "Ga", "Ga", "Ga", "Ga", "Ga", "As", "Ga", "As", "Ga", "As", "As", "Ga", "As", "As", "Ga", "Pd", "Ga", "As", "As", "Pd", "Pd", "Pd", "Pd", "Ga", "Pd", "Pd", "Ta", "Pd", "Pd", "Ta", "Pd", "Ta", "Ta", "Pd", "Pd", "Pd", "Pd", "Pd", "Pd", "Pd", "Ta", "Pd", "Pd", "Pd", "Pd", "Pd", "Ta", "Ta", "Ta", "Pd", "Pd", "Pd", "Pd", "Pd", "Pd", "Pd", "Pd", "Pd", "Ta", "Ta", "Ta", "Pd", "Pd", "Pd", "Pd", "Pd", "Pd", "Pd", "Pd", "Pd", "Ta", "Ta", "Ta", "Pd", "Pd", "Pd", "Pd", "Pd", "Pd"], "cartesian_positions_angstrom": [[0.111, 7.24, -16.097], [3.946, 7.239, -16.102], [2.026, 5.388, -16.04], [2.029, 9.114, -16.007], [6.037, 9.102, -16.014], [6.036, 5.414, -16.038], [4.005, 3.484, -15.938], [0.054, 3.48, -15.934], [3.978, 11.017, -15.916], [0.077, 11.02, -15.917], [6.035, 1.585, -15.894], [2.028, 1.572, -15.858], [6.037, 10.904, -14.062], [3.957, 8.884, -14.057], [6.03, 3.668, -14.105], [0.095, 8.887, -14.055], [6.046, 7.226, -14.063], [4.003, 5.594, -14.018], [0.072, 5.576, -14.021], [2.038, 3.591, -13.939], [7.996, 1.592, -13.85], [4.076, 1.586, -13.848], [2.024, 10.928, -13.795], [2.029, 7.256, -13.654], [2.028, 1.685, -12.305], [4.143, 10.588, -12.267], [7.928, 10.591, -12.265], [7.982, 3.852, -12.174], [4.106, 3.868, -12.175], [6.036, 1.76, -12.144], [6.033, 8.819, -12.108], [6.08, 5.618, -11.966], [2.034, 5.471, -11.747], [1.946, 7.562, -10.376], [5.959, 7.36, -10.146], [0.03, 5.978, -10.042], [3.907, 5.986, -10.014], [2.016, 1.371, -9.898], [6.026, 1.322, -9.798], [3.997, 11.296, -9.867], [0.036, 11.296, -9.865], [2.014, 8.374, -8.048], [6.024, 8.492, -7.973], [2.001, 2.939, -8.0], [6.016, 2.968, -7.989], [0.008, 4.369, -8.104], [3.993, 4.365, -8.097], [3.988, 9.827, -7.962], [0.038, 9.826, -7.961], [0.0, 0.0, -6.015], [6.015, 7.088, -6.015], [0.0, 5.671, -6.015], [6.015, 1.418, -6.015], [4.01, 0.0, -6.015], [2.005, 7.088, -6.015], [4.01, 5.671, -6.015], [2.005, 1.418, -6.015], [2.005, 2.835, -4.01], [0.0, 9.924, -4.01], [2.005, 8.506, -4.01], [0.0, 4.253, -4.01], [6.015, 2.835, -4.01], [4.01, 9.924, -4.01], [6.015, 8.506, -4.01], [4.01, 4.253, -4.01], [4.01, 5.671, -2.005], [2.005, 1.418, -2.005], [4.01, 11.341, -2.005], [2.005, 7.088, -2.005], [8.019, 5.671, -2.005], [6.015, 1.418, -2.005], [8.019, 11.341, -2.005], [6.015, 7.088, -2.005], [6.015, 8.506, 0.0], [4.01, 4.253, 0.0], [6.015, 2.835, 0.0], [4.01, 9.924, 0.0], [2.005, 8.506, 0.0], [0.0, 4.253, 0.0], [2.005, 2.835, 0.0], [0.0, 9.924, 0.0], [0.0, 0.0, 2.005], [6.015, 7.088, 2.005], [0.0, 5.671, 2.005], [6.015, 1.418, 2.005], [4.01, 0.0, 2.005], [2.005, 7.088, 2.005], [4.01, 5.671, 2.005], [2.005, 1.418, 2.005], [2.005, 2.835, 4.01], [0.0, 9.924, 4.01], [2.005, 8.506, 4.01], [0.0, 4.253, 4.01], [6.015, 2.835, 4.01], [4.01, 9.924, 4.01], [6.015, 8.506, 4.01], [4.01, 4.253, 4.01], [4.01, 5.671, 6.015], [2.005, 1.418, 6.015], [4.01, 0.0, 6.015], [2.005, 7.088, 6.015], [0.0, 5.671, 6.015], [6.015, 1.418, 6.015], [0.0, 0.0, 6.015], [6.015, 7.088, 6.015], [3.997, 9.881, 7.956], [7.997, 9.954, 8.03], [4.034, 4.245, 8.044], [0.016, 4.232, 8.059], [6.008, 8.532, 7.959], [1.951, 8.526, 7.997], [2.047, 2.848, 8.032], [6.048, 2.806, 8.058], [4.227, 11.314, 9.892], [7.997, 11.447, 10.001], [5.88, 7.05, 9.882], [3.829, 5.687, 10.025], [2.138, 1.318, 9.984], [7.88, 5.661, 10.062], [1.855, 7.106, 9.979], [6.009, 1.571, 10.151], [6.283, 8.269, 11.899], [4.154, 9.897, 11.926], [0.033, 9.964, 12.053], [2.277, 8.34, 12.038], [7.282, 1.424, 12.266], [2.64, 1.684, 12.327], [3.485, 5.113, 12.457], [7.331, 5.039, 12.459], [3.526, 11.206, 13.96], [7.191, 7.127, 14.013], [1.302, 5.173, 14.051], [3.415, 3.205, 14.06], [5.456, 1.529, 14.108], [3.274, 7.123, 14.06], [7.255, 3.312, 14.205], [5.353, 5.232, 14.178], [1.25, 9.113, 14.165], [7.145, 10.886, 14.186], [5.187, 9.047, 14.264], [1.17, 1.409, 14.245], [1.276, 7.133, 16.03], [1.257, 3.345, 16.09], [3.215, 5.196, 16.096], [5.232, 7.093, 16.115], [3.24, 9.053, 16.066], [7.336, 5.279, 16.131], [5.26, 3.355, 16.16], [7.243, 8.967, 16.115], [5.247, 10.93, 16.174], [1.231, 10.898, 16.153], [3.19, 1.455, 16.158], [7.287, 1.452, 16.191], [3.256, 10.892, 18.12], [3.263, 3.336, 18.126], [3.274, 7.137, 18.088], [5.255, 1.447, 18.142], [5.257, 5.204, 18.111], [5.253, 9.034, 18.096], [1.245, 1.444, 18.149], [1.262, 5.255, 18.124], [1.245, 8.992, 18.098], [7.25, 10.881, 18.129], [7.267, 3.361, 18.123], [7.228, 7.127, 18.114], [7.283, 1.424, 20.116], [7.266, 5.243, 20.093], [7.288, 9.026, 20.116], [1.247, 3.327, 20.094], [1.245, 7.145, 20.096], [1.246, 10.888, 20.12], [5.259, 3.321, 20.097], [5.251, 7.156, 20.097], [5.254, 10.887, 20.119], [3.226, 1.423, 20.119], [3.252, 5.241, 20.084], [3.221, 9.027, 20.109], [3.26, 3.314, 22.055], [3.265, 7.152, 22.068], [3.28, 10.895, 22.149], [5.259, 5.248, 22.013], [5.254, 9.004, 22.152], [5.258, 1.45, 22.118], [1.248, 5.241, 21.998], [1.248, 9.035, 22.138], [1.244, 1.417, 22.136], [7.255, 3.314, 22.061], [7.247, 7.153, 22.071], [7.23, 10.898, 22.149]]}}, {"contact_face": "(001)", "contact_strains_percent": [3.0, -2.9], "area_angstrom2": 90.9, "formula": "As55Ga55Pd68Ta18", "electron_barrier_eV": 0.58, "hole_barrier_eV": 0.65, "interface_energy_J_per_m2": 0.66, "rough_electron_barriers_at_the_semiconductors_upper_and_lower_faces_from_the_field_in_its_middle_eV": [0.67, 0.48], "k_mesh": [4, 2, 1], "largest_force_eV_per_angstrom": 0.036, "relaxation_settled": true, "thickest_mixed_layer_angstrom": 0.5, "contact_atoms": 86, "contact_atoms_over_3.6_angstrom_from_the_semiconductors": 54, "structure_from_the_learned_potential": {"lattice_angstrom": [[8.019, 0.0, 0.0], [0.0, 11.341, 0.0], [-1.981, -3.428, 42.007]], "species": ["Ta", "Ta", "Ta", "Ta", "Ta", "Ta", "Pd", "Pd", "Pd", "Pd", "Pd", "Pd", "Pd", "Pd", "Pd", "Pd", "Pd", "Pd", "Pd", "Pd", "Pd", "Pd", "Pd", "Pd", "As", "As", "Ga", "Ga", "As", "As", "Ga", "Ga", "Ga", "Ga", "As", "As", "Ga", "Ga", "As", "As", "As", "As", "Ga", "Ga", "As", "As", "Ga", "Ga", "Ga", "Ga", "Ga", "Ga", "As", "As", "As", "As", "Ga", "As", "Ga", "As", "Ga", "As", "Ga", "As", "Ga", "As", "Ga", "As", "Ga", "As", "Ga", "As", "Ga", "As", "Ga", "As", "Ga", "As", "Ga", "As", "Ga", "As", "Ga", "As", "Ga", "As", "Ga", "As", "Ga", "As", "Ga", "As", "Ga", "As", "Ga", "As", "Ga", "As", "Ga", "As", "Ga", "As", "Ga", "As", "Ga", "As", "Ga", "As", "Ga", "As", "Ga", "As", "As", "As", "As", "As", "Ga", "Ga", "Ga", "Ga", "Ga", "Ga", "Ga", "As", "Ga", "As", "As", "As", "Pd", "Pd", "As", "Ga", "Ga", "Ga", "As", "As", "Pd", "Pd", "Pd", "Pd", "Pd", "Pd", "Pd", "Pd", "Pd", "Pd", "Pd", "Pd", "Pd", "Pd", "Pd", "Pd", "Pd", "Pd", "Ta", "Ta", "Ta", "Ta", "Ta", "Ta", "Pd", "Pd", "Pd", "Pd", "Pd", "Pd", "Pd", "Pd", "Pd", "Pd", "Pd", "Pd", "Pd", "Pd", "Pd", "Pd", "Pd", "Pd", "Ta", "Ta", "Ta", "Ta", "Ta", "Ta", "Pd", "Pd", "Pd", "Pd", "Pd", "Pd", "Pd", "Pd", "Pd", "Pd", "Pd", "Pd"], "cartesian_positions_angstrom": [[5.093, 0.542, -18.107], [1.083, 0.543, -18.107], [1.091, 8.113, -18.101], [5.101, 8.113, -18.101], [5.075, 4.332, -18.09], [1.066, 4.333, -18.09], [7.078, 2.448, -18.057], [3.069, 2.448, -18.057], [7.125, 9.986, -18.064], [3.115, 9.986, -18.064], [7.103, 6.214, -18.049], [3.093, 6.214, -18.049], [5.094, 6.224, -16.19], [1.084, 6.224, -16.19], [1.119, 10.01, -16.149], [5.129, 10.011, -16.149], [7.085, 0.541, -16.122], [3.075, 0.541, -16.122], [1.051, 2.426, -16.094], [5.061, 2.425, -16.095], [7.114, 4.338, -16.053], [3.104, 4.338, -16.052], [3.061, 8.13, -16.06], [7.071, 8.13, -16.059], [6.975, 2.386, -14.524], [2.966, 2.386, -14.524], [7.28, 10.086, -14.455], [3.27, 10.086, -14.456], [6.041, 7.119, -13.954], [2.031, 7.119, -13.954], [3.948, 5.634, -13.98], [7.957, 5.633, -13.98], [2.239, 2.908, -12.076], [6.248, 2.908, -12.076], [7.85, 9.872, -12.057], [3.84, 9.872, -12.057], [5.85, 8.465, -11.905], [1.84, 8.465, -11.905], [4.232, 4.301, -11.961], [0.222, 4.301, -11.961], [2.001, 1.423, -10.118], [6.011, 1.423, -10.118], [7.992, 11.362, -10.088], [3.983, 11.362, -10.088], [6.018, 7.059, -9.936], [2.009, 7.059, -9.936], [4.037, 5.668, -9.939], [0.027, 5.668, -9.939], [1.993, 2.806, -8.038], [6.003, 2.806, -8.038], [6.033, 8.533, -7.99], [2.023, 8.533, -7.99], [4.027, 9.951, -8.054], [0.017, 9.951, -8.054], [3.997, 4.213, -7.994], [8.007, 4.213, -7.994], [0.0, 0.0, -6.015], [6.015, 7.088, -6.015], [0.0, 5.671, -6.015], [6.015, 1.418, -6.015], [4.01, 0.0, -6.015], [2.005, 7.088, -6.015], [4.01, 5.671, -6.015], [2.005, 1.418, -6.015], [2.005, 2.835, -4.01], [0.0, 9.924, -4.01], [2.005, 8.506, -4.01], [0.0, 4.253, -4.01], [6.015, 2.835, -4.01], [4.01, 9.924, -4.01], [6.015, 8.506, -4.01], [4.01, 4.253, -4.01], [4.01, 5.671, -2.005], [2.005, 1.418, -2.005], [4.01, 11.341, -2.005], [2.005, 7.088, -2.005], [8.019, 5.671, -2.005], [6.015, 1.418, -2.005], [8.019, 11.341, -2.005], [6.015, 7.088, -2.005], [6.015, 8.506, 0.0], [4.01, 4.253, 0.0], [6.015, 2.835, 0.0], [4.01, 9.924, 0.0], [2.005, 8.506, 0.0], [0.0, 4.253, 0.0], [2.005, 2.835, 0.0], [0.0, 9.924, 0.0], [0.0, 0.0, 2.005], [6.015, 7.088, 2.005], [0.0, 5.671, 2.005], [6.015, 1.418, 2.005], [4.01, 0.0, 2.005], [2.005, 7.088, 2.005], [4.01, 5.671, 2.005], [2.005, 1.418, 2.005], [2.005, 2.835, 4.01], [0.0, 9.924, 4.01], [2.005, 8.506, 4.01], [0.0, 4.253, 4.01], [6.015, 2.835, 4.01], [4.01, 9.924, 4.01], [6.015, 8.506, 4.01], [4.01, 4.253, 4.01], [4.01, 5.671, 6.015], [2.005, 1.418, 6.015], [4.01, 0.0, 6.015], [2.005, 7.088, 6.015], [0.0, 5.671, 6.015], [6.015, 1.418, 6.015], [0.0, 0.0, 6.015], [6.015, 7.088, 6.015], [0.022, 4.142, 7.909], [4.03, 4.256, 8.011], [7.948, 9.944, 8.05], [4.001, 9.952, 8.096], [1.959, 8.589, 8.008], [6.002, 2.822, 8.004], [2.057, 2.799, 8.029], [5.981, 8.454, 8.07], [0.012, 5.691, 9.702], [3.982, 5.768, 9.939], [0.036, 11.368, 10.052], [1.967, 7.131, 9.992], [4.079, 11.42, 10.108], [6.053, 1.554, 10.112], [1.997, 1.502, 10.124], [6.063, 7.095, 10.134], [7.316, 4.592, 11.787], [7.022, 8.669, 11.806], [3.497, 4.559, 12.026], [1.186, 2.892, 12.099], [5.381, 2.789, 12.194], [0.94, 6.67, 12.236], [5.046, 10.28, 12.286], [0.903, 10.323, 12.309], [3.076, 10.353, 13.883], [3.107, 6.536, 13.91], [1.101, 0.919, 13.898], [5.111, 0.896, 13.898], [1.117, 4.686, 13.936], [3.125, 2.748, 13.938], [5.158, 4.693, 13.974], [5.061, 8.437, 13.963], [1.096, 8.473, 13.957], [7.166, 2.763, 13.977], [7.083, 6.6, 13.983], [7.086, 10.394, 14.014], [5.135, 2.772, 15.872], [1.122, 6.583, 15.871], [1.133, 2.784, 15.877], [5.108, 6.576, 15.887], [5.083, 10.363, 15.884], [1.107, 10.369, 15.888], [3.123, 8.459, 15.883], [3.126, 4.691, 15.896], [3.112, 0.9, 15.897], [7.147, 4.689, 15.913], [7.103, 8.456, 15.918], [7.128, 0.914, 15.932], [3.111, 10.351, 17.885], [3.118, 6.574, 17.885], [3.124, 2.79, 17.881], [7.122, 10.353, 17.887], [7.132, 6.573, 17.886], [7.134, 2.794, 17.891], [5.121, 0.902, 17.928], [5.12, 8.465, 17.93], [5.127, 4.678, 17.921], [1.113, 0.904, 17.93], [1.109, 8.463, 17.92], [1.121, 4.684, 17.921], [3.114, 0.9, 19.912], [3.113, 8.463, 19.91], [3.12, 4.678, 19.909], [7.124, 0.899, 19.912], [7.124, 8.462, 19.91], [7.13, 4.681, 19.91], [1.114, 2.791, 19.915], [1.106, 10.353, 19.913], [1.113, 6.574, 19.909], [5.121, 2.789, 19.914], [5.115, 10.355, 19.915], [5.121, 6.57, 19.91], [1.109, 0.898, 21.902], [1.112, 8.46, 21.909], [1.118, 4.678, 21.901], [5.119, 0.899, 21.903], [5.121, 8.46, 21.908], [5.127, 4.678, 21.901], [3.12, 2.785, 21.944], [3.11, 10.351, 21.941], [3.124, 6.572, 21.935], [7.13, 2.786, 21.943], [7.12, 10.35, 21.941], [7.134, 6.573, 21.936]]}, "structure_relaxed_in_r2scan": {"lattice_angstrom": [[8.019, 0.0, 0.0], [0.0, 11.341, 0.0], [-1.979, -3.421, 42.011]], "species": ["Ta", "Ta", "Ta", "Ta", "Ta", "Ta", "Pd", "Pd", "Pd", "Pd", "Pd", "Pd", "Pd", "Pd", "Pd", "Pd", "Pd", "Pd", "Pd", "Pd", "Pd", "Pd", "Pd", "Pd", "As", "As", "Ga", "Ga", "As", "As", "Ga", "Ga", "Ga", "Ga", "As", "As", "Ga", "Ga", "As", "As", "As", "As", "Ga", "Ga", "As", "As", "Ga", "Ga", "Ga", "Ga", "Ga", "Ga", "As", "As", "As", "As", "Ga", "As", "Ga", "As", "Ga", "As", "Ga", "As", "Ga", "As", "Ga", "As", "Ga", "As", "Ga", "As", "Ga", "As", "Ga", "As", "Ga", "As", "Ga", "As", "Ga", "As", "Ga", "As", "Ga", "As", "Ga", "As", "Ga", "As", "Ga", "As", "Ga", "As", "Ga", "As", "Ga", "As", "Ga", "As", "Ga", "As", "Ga", "As", "Ga", "As", "Ga", "As", "Ga", "As", "Ga", "As", "As", "As", "As", "As", "Ga", "Ga", "Ga", "Ga", "Ga", "Ga", "Ga", "As", "Ga", "As", "As", "As", "Pd", "Pd", "As", "Ga", "Ga", "Ga", "As", "As", "Pd", "Pd", "Pd", "Pd", "Pd", "Pd", "Pd", "Pd", "Pd", "Pd", "Pd", "Pd", "Pd", "Pd", "Pd", "Pd", "Pd", "Pd", "Ta", "Ta", "Ta", "Ta", "Ta", "Ta", "Pd", "Pd", "Pd", "Pd", "Pd", "Pd", "Pd", "Pd", "Pd", "Pd", "Pd", "Pd", "Pd", "Pd", "Pd", "Pd", "Pd", "Pd", "Ta", "Ta", "Ta", "Ta", "Ta", "Ta", "Pd", "Pd", "Pd", "Pd", "Pd", "Pd", "Pd", "Pd", "Pd", "Pd", "Pd", "Pd"], "cartesian_positions_angstrom": [[5.096, 0.552, -18.117], [1.087, 0.552, -18.117], [1.095, 8.097, -18.096], [5.106, 8.098, -18.096], [5.078, 4.336, -18.109], [1.07, 4.337, -18.109], [7.08, 2.451, -18.045], [3.07, 2.45, -18.045], [7.126, 9.997, -18.027], [3.116, 9.998, -18.026], [7.108, 6.205, -18.043], [3.097, 6.206, -18.044], [5.09, 6.211, -16.178], [1.081, 6.211, -16.178], [1.122, 10.023, -16.113], [5.132, 10.024, -16.112], [7.083, 0.566, -16.105], [3.073, 0.566, -16.103], [1.038, 2.443, -16.088], [5.047, 2.442, -16.087], [7.096, 4.328, -16.029], [3.087, 4.328, -16.03], [3.065, 8.116, -16.043], [7.074, 8.117, -16.042], [6.944, 2.386, -14.508], [2.936, 2.386, -14.507], [7.243, 10.09, -14.48], [3.232, 10.088, -14.48], [6.053, 7.088, -13.928], [2.043, 7.09, -13.928], [3.953, 5.603, -13.978], [7.964, 5.602, -13.978], [2.272, 2.906, -12.072], [6.281, 2.907, -12.073], [7.816, 9.871, -12.068], [3.807, 9.871, -12.068], [5.813, 8.456, -11.917], [1.803, 8.457, -11.916], [4.259, 4.301, -11.943], [0.25, 4.301, -11.943], [2.002, 1.416, -10.115], [6.011, 1.417, -10.115], [7.993, 11.356, -10.098], [3.983, 11.356, -10.098], [6.024, 7.066, -9.935], [2.014, 7.066, -9.935], [4.044, 5.671, -9.939], [0.034, 5.67, -9.939], [1.99, 2.804, -8.049], [6.0, 2.805, -8.049], [6.038, 8.537, -7.994], [2.029, 8.537, -7.994], [4.033, 9.952, -8.051], [0.023, 9.952, -8.051], [3.995, 4.215, -7.991], [8.005, 4.215, -7.991], [0.0, 0.0, -6.015], [6.015, 7.088, -6.015], [0.0, 5.671, -6.015], [6.015, 1.418, -6.015], [4.01, 0.0, -6.015], [2.005, 7.088, -6.015], [4.01, 5.671, -6.015], [2.005, 1.418, -6.015], [2.005, 2.835, -4.01], [0.0, 9.924, -4.01], [2.005, 8.506, -4.01], [0.0, 4.253, -4.01], [6.015, 2.835, -4.01], [4.01, 9.924, -4.01], [6.015, 8.506, -4.01], [4.01, 4.253, -4.01], [4.01, 5.671, -2.005], [2.005, 1.418, -2.005], [4.01, 11.341, -2.005], [2.005, 7.088, -2.005], [8.019, 5.671, -2.005], [6.015, 1.418, -2.005], [8.019, 11.341, -2.005], [6.015, 7.088, -2.005], [6.015, 8.506, 0.0], [4.01, 4.253, 0.0], [6.015, 2.835, 0.0], [4.01, 9.924, 0.0], [2.005, 8.506, 0.0], [0.0, 4.253, 0.0], [2.005, 2.835, 0.0], [0.0, 9.924, 0.0], [0.0, 0.0, 2.005], [6.015, 7.088, 2.005], [0.0, 5.671, 2.005], [6.015, 1.418, 2.005], [4.01, 0.0, 2.005], [2.005, 7.088, 2.005], [4.01, 5.671, 2.005], [2.005, 1.418, 2.005], [2.005, 2.835, 4.01], [0.0, 9.924, 4.01], [2.005, 8.506, 4.01], [0.0, 4.253, 4.01], [6.015, 2.835, 4.01], [4.01, 9.924, 4.01], [6.015, 8.506, 4.01], [4.01, 4.253, 4.01], [4.01, 5.671, 6.015], [2.005, 1.418, 6.015], [4.01, 0.0, 6.015], [2.005, 7.088, 6.015], [0.0, 5.671, 6.015], [6.015, 1.418, 6.015], [0.0, 0.0, 6.015], [6.015, 7.088, 6.015], [0.021, 4.134, 7.898], [4.029, 4.259, 8.005], [7.942, 9.949, 8.047], [3.996, 9.961, 8.095], [1.953, 8.598, 8.001], [6.001, 2.818, 8.01], [2.062, 2.803, 8.036], [5.973, 8.457, 8.074], [-0.018, 5.704, 9.68], [3.967, 5.768, 9.933], [0.034, 11.349, 10.084], [1.944, 7.116, 9.967], [4.075, 11.413, 10.142], [6.041, 1.543, 10.091], [1.976, 1.506, 10.115], [6.038, 7.098, 10.136], [7.352, 4.62, 11.806], [7.048, 8.634, 11.79], [3.48, 4.529, 11.998], [1.224, 2.856, 12.128], [5.378, 2.786, 12.174], [0.974, 6.724, 12.256], [4.992, 10.295, 12.29], [0.878, 10.32, 12.314], [3.076, 10.374, 13.878], [3.122, 6.52, 13.893], [1.098, 0.904, 13.874], [5.109, 0.901, 13.856], [1.126, 4.695, 13.928], [3.129, 2.764, 13.956], [5.175, 4.691, 13.939], [5.056, 8.438, 13.932], [1.112, 8.488, 13.961], [7.177, 2.758, 13.942], [7.095, 6.611, 13.976], [7.071, 10.38, 14.0], [5.149, 2.764, 15.856], [1.123, 6.588, 15.869], [1.125, 2.781, 15.861], [5.115, 6.582, 15.862], [5.076, 10.378, 15.878], [1.11, 10.377, 15.884], [3.132, 8.456, 15.872], [3.144, 4.704, 15.91], [3.102, 0.902, 15.896], [7.135, 4.692, 15.895], [7.105, 8.456, 15.933], [7.123, 0.919, 15.919], [3.113, 10.352, 17.891], [3.122, 6.58, 17.883], [3.126, 2.797, 17.871], [7.123, 10.359, 17.889], [7.131, 6.573, 17.882], [7.139, 2.802, 17.891], [5.124, 0.905, 17.922], [5.123, 8.472, 17.92], [5.131, 4.682, 17.912], [1.116, 0.909, 17.92], [1.11, 8.468, 17.917], [1.127, 4.687, 17.912], [3.117, 0.912, 19.913], [3.117, 8.46, 19.917], [3.126, 4.685, 19.916], [7.127, 0.907, 19.918], [7.126, 8.459, 19.922], [7.134, 4.691, 19.918], [1.118, 2.802, 19.909], [1.109, 10.356, 19.904], [1.117, 6.575, 19.906], [5.128, 2.796, 19.906], [5.115, 10.357, 19.909], [5.124, 6.574, 19.903], [1.109, 0.902, 21.915], [1.114, 8.464, 21.924], [1.119, 4.688, 21.925], [5.119, 0.903, 21.915], [5.123, 8.464, 21.925], [5.128, 4.689, 21.922], [3.121, 2.797, 21.948], [3.111, 10.355, 21.942], [3.125, 6.573, 21.955], [7.131, 2.797, 21.946], [7.121, 10.353, 21.944], [7.134, 6.574, 21.958]]}}, {"contact_face": "(001)", "contact_strains_percent": [3.0, -2.9], "area_angstrom2": 91.0, "formula": "As52Ga52Pd68Ta18", "electron_barrier_eV": 0.38, "hole_barrier_eV": 0.85, "interface_energy_J_per_m2": 0.66, "k_mesh": [6, 2, 1], "largest_force_eV_per_angstrom": 0.045, "relaxation_settled": true, "thickest_mixed_layer_angstrom": 0.6, "contact_atoms": 86, "contact_atoms_over_3.6_angstrom_from_the_semiconductors": 50, "structure_from_the_learned_potential": {"lattice_angstrom": [[0.0, 5.671, 0.0], [-16.039, 0.0, 0.0], [-4.019, 2.829, 40.147]], "species": ["Ta", "Ta", "Ta", "Ta", "Ta", "Ta", "Pd", "Pd", "Pd", "Pd", "Pd", "Pd", "Pd", "Pd", "Pd", "Pd", "Pd", "Pd", "Pd", "Pd", "Pd", "Pd", "Pd", "Pd", "As", "As", "Ga", "Ga", "Ga", "Ga", "As", "As", "Pd", "As", "As", "As", "Ga", "Ga", "As", "Ga", "Ga", "Ga", "Ga", "Ga", "Ga", "As", "As", "As", "As", "Ga", "As", "Ga", "As", "Ga", "As", "Ga", "As", "Ga", "As", "Ga", "As", "Ga", "As", "Ga", "As", "Ga", "As", "Ga", "As", "Ga", "As", "Ga", "As", "Ga", "As", "Ga", "As", "Ga", "As", "Ga", "As", "Ga", "As", "Ga", "As", "Ga", "As", "Ga", "As", "Ga", "As", "Ga", "As", "Ga", "As", "Ga", "As", "Ga", "As", "Ga", "As", "Ga", "As", "Ga", "As", "As", "As", "As", "As", "Ga", "Ga", "Ga", "Ga", "Ga", "Ga", "As", "Ga", "Ga", "As", "As", "As", "Pd", "As", "As", "Ga", "Ga", "Ga", "Ga", "As", "As", "Pd", "Pd", "Pd", "Pd", "Pd", "Pd", "Pd", "Pd", "Pd", "Pd", "Pd", "Pd", "Pd", "Pd", "Pd", "Pd", "Pd", "Pd", "Ta", "Ta", "Ta", "Ta", "Ta", "Ta", "Pd", "Pd", "Pd", "Pd", "Pd", "Pd", "Pd", "Pd", "Pd", "Pd", "Pd", "Pd", "Pd", "Pd", "Pd", "Pd", "Pd", "Pd", "Ta", "Ta", "Ta", "Ta", "Ta", "Ta", "Pd", "Pd", "Pd", "Pd", "Pd", "Pd", "Pd", "Pd", "Pd", "Pd", "Pd", "Pd"], "cartesian_positions_angstrom": [[-7.357, 4.776, -16.096], [-12.704, 4.774, -16.089], [-2.012, 4.81, -16.139], [-15.384, 1.939, -16.112], [-4.678, 1.938, -16.114], [-10.031, 1.92, -16.044], [-4.668, 4.776, -16.114], [-15.395, 4.775, -16.112], [-2.011, 1.968, -16.095], [-7.378, 1.906, -16.001], [-12.684, 1.908, -15.994], [-10.033, 4.794, -15.932], [-5.977, 3.357, -14.162], [-5.978, 0.499, -14.155], [-14.086, 0.498, -14.15], [-14.09, 3.358, -14.156], [-3.34, 3.377, -14.159], [-3.342, 0.566, -14.156], [-0.688, 3.379, -14.156], [-0.685, 0.565, -14.155], [-8.656, 3.306, -14.035], [-11.412, 3.308, -14.019], [-8.65, 0.493, -13.885], [-11.41, 0.494, -13.885], [-4.588, 4.764, -12.529], [-15.482, 4.768, -12.526], [-2.011, 2.066, -12.485], [-13.01, 1.954, -12.424], [-7.055, 1.955, -12.424], [-10.026, 1.983, -12.245], [-8.773, 4.626, -11.928], [-11.253, 4.634, -11.929], [-2.024, 4.869, -11.9], [-6.09, 1.434, -10.145], [-13.943, 1.43, -10.139], [-1.999, 1.42, -10.116], [-4.037, 5.638, -10.148], [-16.0, 5.641, -10.146], [-10.018, 1.47, -9.845], [-8.05, 5.698, -9.814], [-11.984, 5.693, -9.81], [-6.001, 2.796, -8.052], [-14.043, 2.797, -8.051], [-2.003, 2.866, -8.028], [-10.022, 2.916, -7.919], [-16.014, 4.256, -8.088], [-4.03, 4.256, -8.088], [-7.986, 4.21, -7.942], [-12.057, 4.209, -7.938], [-12.029, 0.0, -6.015], [-14.034, 1.418, -6.015], [-8.019, 0.0, -6.015], [-10.024, 1.418, -6.015], [-4.01, 0.0, -6.015], [-6.015, 1.418, -6.015], [0.0, 0.0, -6.015], [-2.005, 1.418, -6.015], [-10.024, 2.835, -4.01], [-12.029, 4.253, -4.01], [-6.015, 2.835, -4.01], [-8.019, 4.253, -4.01], [-2.005, 2.835, -4.01], [-4.01, 4.253, -4.01], [-14.034, 2.835, -4.01], [0.0, 4.253, -4.01], [-8.019, 0.0, -2.005], [-10.024, 1.418, -2.005], [-4.01, 0.0, -2.005], [-6.015, 1.418, -2.005], [0.0, 0.0, -2.005], [-2.005, 1.418, -2.005], [-12.029, 0.0, -2.005], [-14.034, 1.418, -2.005], [-6.015, 2.835, 0.0], [-8.019, 4.253, 0.0], [-2.005, 2.835, 0.0], [-4.01, 4.253, 0.0], [-14.034, 2.835, 0.0], [0.0, 4.253, 0.0], [-10.024, 2.835, 0.0], [-12.029, 4.253, 0.0], [-4.01, 0.0, 2.005], [-6.015, 1.418, 2.005], [0.0, 0.0, 2.005], [-2.005, 1.418, 2.005], [-12.029, 0.0, 2.005], [-14.034, 1.418, 2.005], [-8.019, 0.0, 2.005], [-10.024, 1.418, 2.005], [-2.005, 2.835, 4.01], [-4.01, 4.253, 4.01], [-14.034, 2.835, 4.01], [0.0, 4.253, 4.01], [-10.024, 2.835, 4.01], [-12.029, 4.253, 4.01], [-6.015, 2.835, 4.01], [-8.019, 4.253, 4.01], [0.0, 0.0, 6.015], [-2.005, 1.418, 6.015], [-12.029, 0.0, 6.015], [-14.034, 1.418, 6.015], [-8.019, 0.0, 6.015], [-10.024, 1.418, 6.015], [-4.01, 0.0, 6.015], [-6.015, 1.418, 6.015], [-8.053, 4.21, 7.941], [-3.981, 4.209, 7.941], [-0.024, 4.258, 8.089], [-12.011, 4.257, 8.09], [-6.018, 2.918, 7.919], [-14.038, 2.868, 8.024], [-10.039, 2.799, 8.049], [-1.994, 2.797, 8.05], [-7.984, 5.698, 9.808], [-4.046, 5.698, 9.809], [-6.015, 1.471, 9.847], [-0.032, 5.639, 10.148], [-12.003, 5.641, 10.146], [-14.037, 1.423, 10.116], [-9.944, 1.43, 10.136], [-2.087, 1.433, 10.142], [-14.058, 4.87, 11.902], [-7.253, 4.64, 11.925], [-4.773, 4.642, 11.928], [-6.025, 1.975, 12.246], [-3.047, 1.952, 12.424], [-9.01, 1.949, 12.422], [-14.044, 2.06, 12.487], [-11.479, 4.764, 12.523], [-0.584, 4.762, 12.527], [-7.409, 0.494, 13.883], [-4.645, 0.495, 13.888], [-7.407, 3.306, 14.011], [-4.649, 3.306, 14.017], [-12.721, 3.374, 14.155], [-12.72, 0.563, 14.155], [-15.376, 0.562, 14.157], [-15.374, 3.375, 14.158], [-10.085, 3.357, 14.157], [-10.084, 0.496, 14.151], [-1.973, 0.497, 14.154], [-1.972, 3.355, 14.162], [-6.03, 4.79, 15.924], [-8.681, 1.905, 15.988], [-3.377, 1.905, 15.994], [-14.048, 1.965, 16.092], [-11.393, 4.773, 16.107], [-0.664, 4.773, 16.11], [-6.028, 1.92, 16.042], [-0.675, 1.936, 16.114], [-11.38, 1.938, 16.112], [-14.049, 4.808, 16.141], [-8.702, 4.77, 16.091], [-3.356, 4.771, 16.097], [-15.385, 3.358, 18.114], [-12.713, 0.529, 18.109], [-4.7, 3.35, 18.018], [-2.027, 0.523, 18.067], [-10.03, 3.342, 18.061], [-7.36, 0.511, 18.03], [-15.384, 0.53, 18.111], [-12.712, 3.359, 18.113], [-4.699, 0.512, 18.033], [-2.028, 3.343, 18.064], [-10.032, 0.524, 18.065], [-7.359, 3.35, 18.016], [-0.688, 1.931, 20.094], [-14.05, 4.776, 20.11], [-6.031, 1.942, 20.031], [-3.354, 4.767, 20.048], [-11.374, 1.931, 20.092], [-8.706, 4.767, 20.046], [-3.358, 1.937, 20.059], [-0.682, 4.771, 20.092], [-8.7, 1.936, 20.056], [-6.03, 4.775, 20.033], [-14.049, 1.939, 20.115], [-11.377, 4.772, 20.09], [-2.014, 3.357, 22.08], [-15.38, 0.512, 22.128], [-7.366, 3.363, 22.034], [-4.694, 0.521, 22.031], [-12.719, 3.344, 22.11], [-10.049, 0.505, 22.08], [-2.012, 0.505, 22.084], [-15.381, 3.344, 22.113], [-7.367, 0.522, 22.031], [-4.695, 3.363, 22.036], [-12.72, 0.514, 22.126], [-10.047, 3.358, 22.076]]}, "structure_relaxed_in_r2scan": {"lattice_angstrom": [[0.0, 5.671, 0.0], [-16.039, 0.0, 0.0], [-4.021, 2.84, 40.14]], "species": ["Ta", "Ta", "Ta", "Ta", "Ta", "Ta", "Pd", "Pd", "Pd", "Pd", "Pd", "Pd", "Pd", "Pd", "Pd", "Pd", "Pd", "Pd", "Pd", "Pd", "Pd", "Pd", "Pd", "Pd", "As", "As", "Ga", "Ga", "Ga", "Ga", "As", "As", "Pd", "As", "As", "As", "Ga", "Ga", "As", "Ga", "Ga", "Ga", "Ga", "Ga", "Ga", "As", "As", "As", "As", "Ga", "As", "Ga", "As", "Ga", "As", "Ga", "As", "Ga", "As", "Ga", "As", "Ga", "As", "Ga", "As", "Ga", "As", "Ga", "As", "Ga", "As", "Ga", "As", "Ga", "As", "Ga", "As", "Ga", "As", "Ga", "As", "Ga", "As", "Ga", "As", "Ga", "As", "Ga", "As", "Ga", "As", "Ga", "As", "Ga", "As", "Ga", "As", "Ga", "As", "Ga", "As", "Ga", "As", "Ga", "As", "As", "As", "As", "As", "Ga", "Ga", "Ga", "Ga", "Ga", "Ga", "As", "Ga", "Ga", "As", "As", "As", "Pd", "As", "As", "Ga", "Ga", "Ga", "Ga", "As", "As", "Pd", "Pd", "Pd", "Pd", "Pd", "Pd", "Pd", "Pd", "Pd", "Pd", "Pd", "Pd", "Pd", "Pd", "Pd", "Pd", "Pd", "Pd", "Ta", "Ta", "Ta", "Ta", "Ta", "Ta", "Pd", "Pd", "Pd", "Pd", "Pd", "Pd", "Pd", "Pd", "Pd", "Pd", "Pd", "Pd", "Pd", "Pd", "Pd", "Pd", "Pd", "Pd", "Ta", "Ta", "Ta", "Ta", "Ta", "Ta", "Pd", "Pd", "Pd", "Pd", "Pd", "Pd", "Pd", "Pd", "Pd", "Pd", "Pd", "Pd"], "cartesian_positions_angstrom": [[-7.365, 4.746, -16.104], [-12.691, 4.746, -16.101], [-2.009, 4.786, -16.15], [-15.38, 1.929, -16.113], [-4.676, 1.93, -16.113], [-10.029, 1.92, -16.064], [-4.67, 4.774, -16.09], [-15.387, 4.774, -16.09], [-2.008, 1.95, -16.053], [-7.372, 1.89, -15.984], [-12.684, 1.891, -15.981], [-10.029, 4.784, -15.958], [-5.971, 3.359, -14.148], [-5.962, 0.484, -14.136], [-14.094, 0.484, -14.133], [-14.085, 3.36, -14.145], [-3.339, 3.379, -14.14], [-3.333, 0.539, -14.121], [-0.679, 3.38, -14.139], [-0.684, 0.539, -14.12], [-8.659, 3.294, -13.998], [-11.396, 3.294, -13.995], [-8.647, 0.48, -13.919], [-11.408, 0.48, -13.914], [-4.613, 4.744, -12.506], [-15.446, 4.745, -12.504], [-2.008, 2.06, -12.496], [-13.017, 1.936, -12.446], [-7.039, 1.936, -12.446], [-10.026, 1.94, -12.254], [-8.803, 4.65, -11.903], [-11.238, 4.648, -11.9], [-2.014, 4.777, -11.878], [-6.091, 1.439, -10.133], [-13.95, 1.438, -10.13], [-2.001, 1.438, -10.108], [-4.027, 5.638, -10.17], [-16.014, 5.64, -10.169], [-10.021, 1.46, -9.827], [-8.044, 5.704, -9.796], [-11.996, 5.703, -9.794], [-5.992, 2.803, -8.061], [-14.053, 2.804, -8.06], [-2.003, 2.88, -8.045], [-10.022, 2.92, -7.927], [-16.018, 4.28, -8.085], [-4.028, 4.28, -8.086], [-7.982, 4.21, -7.928], [-12.063, 4.209, -7.927], [-12.029, 0.0, -6.015], [-14.034, 1.418, -6.015], [-8.019, 0.0, -6.015], [-10.024, 1.418, -6.015], [-4.01, 0.0, -6.015], [-6.015, 1.418, -6.015], [0.0, 0.0, -6.015], [-2.005, 1.418, -6.015], [-10.024, 2.835, -4.01], [-12.029, 4.253, -4.01], [-6.015, 2.835, -4.01], [-8.019, 4.253, -4.01], [-2.005, 2.835, -4.01], [-4.01, 4.253, -4.01], [-14.034, 2.835, -4.01], [0.0, 4.253, -4.01], [-8.019, 0.0, -2.005], [-10.024, 1.418, -2.005], [-4.01, 0.0, -2.005], [-6.015, 1.418, -2.005], [0.0, 0.0, -2.005], [-2.005, 1.418, -2.005], [-12.029, 0.0, -2.005], [-14.034, 1.418, -2.005], [-6.015, 2.835, 0.0], [-8.019, 4.253, 0.0], [-2.005, 2.835, 0.0], [-4.01, 4.253, 0.0], [-14.034, 2.835, 0.0], [0.0, 4.253, 0.0], [-10.024, 2.835, 0.0], [-12.029, 4.253, 0.0], [-4.01, 0.0, 2.005], [-6.015, 1.418, 2.005], [0.0, 0.0, 2.005], [-2.005, 1.418, 2.005], [-12.029, 0.0, 2.005], [-14.034, 1.418, 2.005], [-8.019, 0.0, 2.005], [-10.024, 1.418, 2.005], [-2.005, 2.835, 4.01], [-4.01, 4.253, 4.01], [-14.034, 2.835, 4.01], [0.0, 4.253, 4.01], [-10.024, 2.835, 4.01], [-12.029, 4.253, 4.01], [-6.015, 2.835, 4.01], [-8.019, 4.253, 4.01], [0.0, 0.0, 6.015], [-2.005, 1.418, 6.015], [-12.029, 0.0, 6.015], [-14.034, 1.418, 6.015], [-8.019, 0.0, 6.015], [-10.024, 1.418, 6.015], [-4.01, 0.0, 6.015], [-6.015, 1.418, 6.015], [-8.056, 4.209, 7.927], [-3.976, 4.21, 7.927], [-0.022, 4.28, 8.085], [-12.012, 4.28, 8.086], [-6.016, 2.919, 7.927], [-14.036, 2.88, 8.044], [-10.047, 2.804, 8.06], [-1.986, 2.803, 8.061], [-7.993, 5.705, 9.793], [-4.04, 5.704, 9.795], [-6.017, 1.461, 9.827], [-0.024, 5.638, 10.17], [-12.01, 5.641, 10.168], [-14.036, 1.438, 10.108], [-9.947, 1.439, 10.13], [-2.088, 1.44, 10.133], [-14.055, 4.78, 11.877], [-7.238, 4.648, 11.898], [-4.801, 4.649, 11.901], [-6.026, 1.944, 12.252], [-3.039, 1.938, 12.446], [-9.016, 1.938, 12.446], [-14.047, 2.061, 12.497], [-11.446, 4.747, 12.504], [-0.614, 4.745, 12.507], [-7.408, 0.481, 13.913], [-4.648, 0.481, 13.917], [-7.397, 3.296, 13.996], [-4.659, 3.296, 14.0], [-12.718, 3.382, 14.139], [-12.724, 0.541, 14.121], [-15.373, 0.54, 14.122], [-15.378, 3.381, 14.14], [-10.086, 3.361, 14.145], [-10.094, 0.485, 14.134], [-1.962, 0.487, 14.136], [-1.971, 3.361, 14.149], [-6.029, 4.786, 15.958], [-8.684, 1.893, 15.98], [-3.373, 1.893, 15.984], [-14.048, 1.952, 16.053], [-11.387, 4.776, 16.09], [-0.67, 4.776, 16.091], [-6.029, 1.921, 16.064], [-0.676, 1.932, 16.114], [-11.381, 1.931, 16.113], [-14.048, 4.788, 16.151], [-8.692, 4.75, 16.102], [-3.365, 4.75, 16.105], [-15.385, 3.352, 18.085], [-12.714, 0.526, 18.084], [-4.697, 3.344, 18.014], [-2.025, 0.518, 18.053], [-10.031, 3.337, 18.046], [-7.362, 0.506, 18.024], [-15.383, 0.526, 18.084], [-12.712, 3.353, 18.084], [-4.697, 0.506, 18.025], [-2.027, 3.337, 18.048], [-10.033, 0.519, 18.052], [-7.361, 3.344, 18.013], [-0.684, 1.929, 20.085], [-14.049, 4.771, 20.097], [-6.03, 1.936, 20.042], [-3.355, 4.764, 20.056], [-11.375, 1.929, 20.084], [-8.703, 4.764, 20.055], [-3.357, 1.93, 20.062], [-0.682, 4.765, 20.08], [-8.701, 1.93, 20.061], [-6.029, 4.772, 20.039], [-14.049, 1.937, 20.102], [-11.376, 4.765, 20.079], [-2.014, 3.355, 22.088], [-15.381, 0.509, 22.127], [-7.364, 3.362, 22.057], [-4.693, 0.518, 22.056], [-12.716, 3.342, 22.116], [-10.047, 0.502, 22.092], [-2.011, 0.502, 22.094], [-15.382, 3.342, 22.117], [-7.366, 0.518, 22.055], [-4.695, 3.362, 22.057], [-12.717, 0.509, 22.126], [-10.045, 3.355, 22.087]]}}], "notes_on_the_results": {"notes": ["in 2 of its 4 cells the two crystals have mixed, so the interface isn't abrupt: the barrier there is that of the mixed layer found, and not of the contact's own crystal and face, and the interface energy includes the heat of that reaction, as far as this thin cell and short search let it go", "the search could add or remove atoms at the chemical potentials given, as if from a reservoir, and the interface energy includes what that gained; had the two crystals been their only source, with pure elements left over, the same cells would give 1.06 J/m², or less if those elements reacted in turn", "the calculated gap is 0.2 to 0.4 eV narrower than the measured one"]}, "run_times": ["structure search with the learned potential PET-MAD, 4 runs (97 to 196 atoms): 604 to 1,244 s each on 16 vCPUs (AMD EPYC).", "r²SCAN relaxation in our DFT code (97 atoms): 139 s on 16 vCPUs (AMD EPYC).", "r²SCAN single point in our DFT code (97 atoms): 927 s on 16 vCPUs (AMD EPYC).", "r²SCAN relaxation in our DFT code, 3 runs (189 to 196 atoms): 175 to 389 s each on 60 vCPUs (AMD EPYC, Intel Xeon).", "r²SCAN single point in our DFT code, 3 runs (189 to 196 atoms): 161 to 368 s each on 60 vCPUs (Intel Xeon)."]}